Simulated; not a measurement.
{"material": "amorphous As₃₇Ga₂₃S₄₀", "nominal_atomic_percent": {"As": 37.0, "Ga": 23.0, "S": 40.0}, "how_its_cells_were_made": "A learned potential (a NEP) cooled 6 melts of about 100 atoms (starting temperature 1200 K) at 0.7 K/ps, under 0.3 GPa, and another, PET-MAD, annealed them. VASP, in r²SCAN+rVV10 without spin, then relaxed each glass's atoms and volume at 0 K. The melts were cooled under a load, which was chosen to bring six trial glasses near their measured densities. So fast a quench leaves more disorder than a real glass has, and the composition may really crystallise or unmix.", "cells": 6, "density": {"method": "The volume that VASP's r²SCAN+rVV10 gave after the learned potential's quench.", "known_error": "It was about 4% under the measured density in 32 chalcogenide glasses and films.", "g_per_cm3": 3.85}, "thermal_conductivity": {"method": "Calculated by the harmonic theory of Allen and Feldman, in r²SCAN+rVV10 without spin, by our plane-wave PAW DFT code. That relaxed each cell's atoms again at its volume, to 0.003 eV/Å, and found its force constants by perturbation theory, at 420 eV and Γ. They were interpolated to 4×4×4 wavevectors, with the long-ranged forces of the Born charges. Those forces are left out in cell 3, where the filled and empty levels at that k-point, which may be a defect's, lie within 0.5 eV, and the levels there are smeared by 0.05 eV. A mode's diffusivity sums its couplings to the others by the heat flux, and we gave that sum's delta function a Gaussian's standard deviation of 0.57 to 0.62 meV, which is four spacings of the lower half of the modes. The modes have Bose–Einstein statistics, and the structure is frozen at every temperature. Anharmonicity, the long free paths of sound waves, any electrons' heat and a film's interfaces are left out.", "known_error": "It usually reads low, and it failed its check on changes. For about 35 chalcogenide glasses and films at room temperature, it gave a median of about 0.75 of the measured value, and 0.6 to 1.15 for eight in ten. Most bulk selenides read about 0.7, as did Ge₂Sb₂Te₅, the best-measured film, while one laboratory's films and two Te-rich glasses mostly read high. It followed the changes among bulk Ge–Ga–Se glasses, but among like tellurides it did worse than assuming none. Other temperatures are unchecked, and many such glasses soften or crystallise below 600 K.", "numerical_tests": "In tests on about ten chalcogenide cells, another k-point moved the value at 300 K by up to 4%, and the recommended 500 eV by about 1% at most. Leaving out the Born charges' forces lowered it by 2 to 6%. VASP's force constants, with our own sum, gave 7% more in one cell. Twice the atoms moved GeSe₂'s by −1 ± 3%.", "at_300_k_w_per_m_k": 0.217, "its_standard_error_over_the_cells": 0.006, "by_cell_at_300_k_w_per_m_k": {"1": 0.237, "2": 0.228, "3": 0.206, "4": 0.208, "5": 0.223, "6": 0.2}, "thermal_diffusivity_at_300_k_mm2_per_s": 0.14, "by_temperature_w_per_m_k": {"100 K": 0.179, "150 K": 0.199, "200 K": 0.209, "250 K": 0.214, "300 K": 0.217, "400 K": 0.22, "500 K": 0.222, "600 K": 0.223}}, "minimum_thermal_conductivity": {"method": "Cahill and Pohl's formula, for comparison, with the speeds of sound from Voigt's averages of VASP's r²SCAN+rVV10 elastic constants. For those a learned potential proposed how the ions follow a strain.", "known_error": "It reads high. For about 35 chalcogenides, the value at 300 K was a median 1.3 times the measured one, and 1.1 to 2.1 for eight in ten. Such cells' Young's moduli average about 14% under the measured ones, so the speeds are probably a little low.", "longitudinal_and_transverse_speeds_km_per_s": [3.35, 1.86], "at_300_k_w_per_m_k": 0.45, "at_high_temperature_w_per_m_k": 0.47}, "thermodynamics": {"method": "Our harmonic sums over the same r²SCAN+rVV10 modes of our DFT code, at constant volume.", "known_error": "They weren't checked against measurements. They leave out anharmonicity, expansion, the glass transition and the configurational entropy.", "heat_capacity_j_per_g_k": {"100 K": 0.249, "150 K": 0.323, "200 K": 0.364, "250 K": 0.388, "300 K": 0.402, "400 K": 0.418, "500 K": 0.426, "600 K": 0.43}, "vibrational_entropy_at_300_k_j_per_k_and_mole_of_atoms": 33.0, "zero_point_energy_mev_per_atom": 36.4}, "vibrations": {"method": "Our sums over the same harmonic r²SCAN+rVV10 modes and Allen–Feldman diffusivities of our DFT code, with the cells pooled. A participation ratio is 1 where all atoms share a mode's energy equally.", "known_error": "They weren't checked against measurements. In four cells of various glasses, VASP's wavenumbers agreed within about 5 cm⁻¹ (root mean square). So small a cell describes the lowest band poorly, and overstates a localised mode's participation ratio.", "columns": ["per cent of the modes", "their mean diffusivity in mm²/s", "per cent of the conductivity at 300 K", "their mean participation ratio at Γ", "per cent of the infrared intensity at Γ, by the Born charges of cells 1, 2, 4, 5 and 6"], "by_wavenumber_per_cm": {"0 to 50": [7.1, 0.467, 25.9, 0.41, 0.8], "50 to 100": [19.0, 0.251, 36.8, 0.46, 3.5], "100 to 150": [18.5, 0.154, 21.6, 0.4, 7.0], "150 to 200": [8.3, 0.057, 3.5, 0.21, 4.9], "200 to 250": [13.9, 0.031, 3.0, 0.15, 7.6], "250 to 300": [9.8, 0.028, 1.8, 0.11, 16.5], "300 to 350": [11.1, 0.054, 3.8, 0.13, 32.6], "350 to 400": [10.0, 0.051, 3.1, 0.12, 22.3], "400 to 450": [2.3, 0.024, 0.3, 0.06, 4.8]}}, "dielectric_response": {"method": "Perturbation theory in r²SCAN+rVV10 by our DFT code, on one shifted k-point, with the ions' part from the harmonic modes at Γ. One soft mode can dominate that part in a cell, so these are medians over cells 1, 2, 4, 5 and 6.", "known_error": "These weren't checked against measurements, and defect levels in a quenched cell's gap can inflate them. In 99 chalcogenide cells the electronic constant was a median 6% above that of a method in VASP, and the static one 9%. In cells 1, 4, 5 and 6, the program warned that the k-points may be too few for this response.", "electronic_dielectric_constant": 8.05, "static_dielectric_constant": 13.3, "mean_born_charges_e": {"As": 0.41, "Ga": 2.68, "S": -1.92}}, "run_times": ["r²SCAN+rVV10 relaxation, perturbation theory with a field and Allen–Feldman sums in our DFT code, 5 runs (100 atoms): 844 to 2,354 s each on 16 vCPUs (AMD EPYC).", "r²SCAN+rVV10 relaxation, perturbation theory and Allen–Feldman sums in our DFT code (100 atoms): 2,100 s on 16 vCPUs (AMD EPYC)."]}